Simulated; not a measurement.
{"formula": "PbS", "space_group": "Fm-3m", "property": "a dopant's or impurity's charge states, levels and formation energy", "of": {"defect": "Bi on S's site"}, "series": ["Guests on S's site in PbS (Fm-3m)", "Bi on S's site in different crystals"], "results": {"r²SCAN+rVV10": {"method": {"name": "r²SCAN+rVV10 supercell at one k-point, searched from several starting structures in PBEsol, corrected for its size, and set against HSE06's band edges, with the energies of the states that are stable or nearly so from a larger supercell of 128 atoms at four k-points", "program": "VASP 6.6.1 for the supercells and the alignment of the band edges, and our DFT code for the host's permittivities, gap in HSE06 and competing phases, with our own scripts for the search, the relaxations and the size correction", "known_error": "As it's run here, 23 levels of single acceptors were 0.20 eV from measured ones on average, or 48% of their mean depth, and mostly too deep. It gave no value for 1 more, which may be the harder ones. For impurities of all sorts it missed our pass mark in Ge, since it lacked over a fifth of the levels and it often mistook the change from one guest to another: 29 levels were 24% of the gap off on average, and mostly too high. The tests of the method as it's run here weren't blind: the calculation, and our rules for which values count, were refined after results on those cases had been seen, though nothing was fitted to them. With earlier builds and no larger supercell, a blind test missed our pass mark on 15 acceptors, whose depths were 0.20 eV from measured ones on average (75% of the mean depth), and mostly too large. Formation energies were checked only for 8 interstitial 3d metals in Si, and were 0.43 eV (16%) from measured ones on average, and mostly too low.", "formation_energies": "They are VASP's, all lowered by 0.03 eV, which is our DFT code's difference from it on single points at a charge of −1, each with its own elements. That is because VASP's PAW files here are lighter."}, "values": {"host_band_gap_in_HSE06_eV": 0.8, "stable_charges": [0, -1], "transition_levels": [{"charges": "0/-1", "rests_on": "a hydrogen-like model with r²SCAN's band mass", "above_valence_band_eV": 0.0, "below_conduction_band_eV": 0.8, "kind": "shallow acceptor"}], "formation_energy_with_fermi_level_at_valence_band_top_eV": {"+3": 1.62, "0": 1.49, "-1": 1.49}, "formation_energy_with_fermi_level_in_mid_gap_eV": 1.09, "growth_for_these_energies": {"favours_the_defect": "most", "chemical_potentials_from_elements_at_0_K_eV": {"Bi": 0.0, "S": -1.34}, "in_equilibrium_with": ["elemental Bi", "elemental Pb"]}}, "bader_charges": {"method": "Bader's partition of r²SCAN+rVV10's density in our DFT code, on VASP's structures and spins, in units of e. They are usually much smaller than formal charges.", "by_the_cell's_charge": {"−1": {"guest": -0.69, "atom_that_it_replaces": -1.06, "nearest_neighbours": [{"element": "Pb", "count": 6, "mean_charge": 0.91, "in_the_perfect_crystal": 1.06}]}}}, "second_code": {"method": "Our DFT code repeated the stable states in r²SCAN+rVV10 as single points on VASP's structures and spins, with its own PAW files and its own energies of the elements. It then searched each for a lower electronic state, with the spin free and the atoms held. The structures, the band edges, any change in a larger supercell and any hydrogen-like estimate are taken from the first calculation, so those aren't checked.", "formation_energy_from_the_elements_in_mid_gap": {"VASP_eV": 2.46, "dft_eV": 2.42, "difference_as_percent": -1.3}, "search_by_charge": {"−1": "It found no state more than 0.05 eV lower."}}}, "HSE06": {"method": {"name": "HSE06 supercell at one k-point, with the atoms relaxed from where r²SCAN+rVV10 left them after a search in PBEsol, and corrected for its size, with r²SCAN+rVV10's changes of energy in a larger supercell of 128 atoms at four k-points", "program": "Our DFT code, after the semilocal runs in VASP 6.6.1, with our own scripts for the search, the relaxations and the size correction", "known_error": "As it's run here, 22 levels of single acceptors were 0.12 eV from measured ones on average, or 29% of their mean depth. It gave no value for 2 more, which may be the harder ones. For impurities of all sorts it missed our pass mark in Ge, since it lacked over a fifth of the levels and it often mistook the change from one guest to another: 30 levels were 24% of the gap off on average, and mostly too high. The tests of the method as it's run here weren't blind: the calculation, and our rules for which values count, were refined after results on those cases had been seen, though nothing was fitted to them."}, "values": {"host_band_gap_eV": 0.8, "stable_charges": [3, -1], "further_charges_may_be_stable": true, "transition_levels": [{"charges": "+3/-1", "above_valence_band_eV": 0.02, "below_conduction_band_eV": 0.78}]}}, "DD-RSH-CAM": {"method": {"name": "DD-RSH-CAM supercell at one k-point, with the atoms relaxed from where r²SCAN+rVV10 left them after a search in PBEsol, and corrected for its size, with r²SCAN+rVV10's changes of energy in a larger supercell of 128 atoms at four k-points", "program": "Our DFT code, after the semilocal runs in VASP 6.6.1, with our own scripts for the search, the relaxations and the size correction", "known_error": "As it's run here, 20 levels of single acceptors were 0.53 eV from measured ones on average, or 122% of their mean depth, and mostly too deep. We count that as a miss. It gave no value for 4 more, which may be the harder ones. For impurities of all sorts it missed our pass mark in Ge, since it lacked over a fifth of the levels and it often mistook the change from one guest to another: 30 levels were 23% of the gap off on average, and mostly too high. The tests of the method as it's run here weren't blind: the calculation, and our rules for which values count, were refined after results on those cases had been seen, though nothing was fitted to them."}, "values": {"host_band_gap_eV": 0.59, "stable_charges": [0, -1], "transition_levels": [{"charges": "0/-1", "rests_on": "a hydrogen-like model with r²SCAN's band mass", "above_valence_band_eV": 0.0, "below_conduction_band_eV": 0.59, "kind": "shallow acceptor"}]}}}, "agreement": "The functionals r²SCAN+rVV10, HSE06 and DD-RSH-CAM agree that this defect can turn negative (an acceptor level), but not on whether it can also turn positive (a donor level): in r²SCAN+rVV10 and DD-RSH-CAM it is stable at a charge of 0 and −1; in HSE06 at +3 and −1. A level counts here however deep it is, and needn't dope the crystal. Further charges may be stable in HSE06. The one level that can be compared is (0/−1): r²SCAN+rVV10 and DD-RSH-CAM make it shallow by the same hydrogen-like model, and differ by under 1% of the gap. These results aren't independent: the hybrids start from r²SCAN+rVV10's structures and spins, or from each other's, and try no other charge, and r²SCAN+rVV10 takes HSE06's band edges.", "formation_energy_from_the_elements_in_mid_gap": {"about": "The guest comes from its element at 0 K, and any atom that it replaces returns to its own, so no compound limits their chemical potentials. The Fermi level is in the middle of HSE06's gap, and each method has its own lowest charge there. The elements have r²SCAN's structures and magnetic orders in each method, but for weak moments and moves worth under 0.05 eV, and any change that r²SCAN found in a larger supercell is added in each. Unless it's noted otherwise, the r²SCAN and rev-vdW-DF2 values are VASP's, shifted by our DFT code's difference from it on single points in r²SCAN. The HSE06 value comes from the same code and supercells as its levels, with no dispersion forces. The rev-vdW-DF2 value comes from single points in VASP on r²SCAN's structures and spins, at each charge within 0.5 eV of the lowest in r²SCAN. HSE06's and rev-vdW-DF2's formation energies haven't been checked against measurements.", "r²SCAN+rVV10": {"program": "VASP, shifted towards our DFT code", "charge": -1, "energy_eV": 2.42}, "HSE06": {"program": "our DFT code", "charge": -1, "energy_eV": 2.37, "by_charge_with_fermi_level_at_valence_band_top_eV": {"+3": 2.68, "−1": 2.77}}, "rev-vdW-DF2": {"program": "VASP, shifted towards our DFT code", "charge": -1, "energy_eV": 2.31}, "agreement": {"on_the_sign": "they agree", "spread_eV": 0.11, "spread_as_percent_of_the_mean_size": 5}}, "explaining_quantities": {"about": "These are for the first supercell, and the charges that came out stable, except those whose energy is only an estimate. Each functional relaxes from the last one's structure, and stops once it's predicted to gain under 8 meV more (16 in r²SCAN, after its first step), so distances may be a few hundredths of an Å off its own minimum, or still the last one's. One k-point can split bonds that should be equal, by as much as 6% for a soft centre in a narrow gap, and so a splitting of that size doesn't show a real distortion. A guest's move off its site may be false too. Orbitals are Kohn–Sham ones at the supercell's one k-point, which misses the band edges, and count from that functional's own valence-band top with no correction for the cell's charge, so they aren't transition levels. The nearest atoms needn't all be bonded.", "host_band_edges_on_r²SCAN+rVV10's_structure_with_the_mean_potentials_aligned": {"r²SCAN+rVV10": {"valence_band_top_eV": 0.0, "conduction_band_bottom_eV": 0.6}, "HSE06": {"valence_band_top_eV": -0.15, "conduction_band_bottom_eV": 0.66}}, "host_static_permittivity_in_r²SCAN_principal_values": [217.1, 217.1, 217.1], "r²SCAN+rVV10": {"moments_and_shares": "within VASP's atomic spheres", "nearest_atoms_of_the_replaced_atom_Å": {"Pb": [2.97, 2.97, 2.97, 2.97, 2.97, 2.97]}, "by_charge": {"-1": {"nearest_atoms_Å": {"Pb": [3.05, 3.06, 3.06, 3.06, 3.07, 3.07]}, "guest_off_its_site_Å": 0.01, "largest_move_of_a_host_atom_Å": 0.1, "the_cell's_moment_μB": 0, "highest_filled_orbital": {"eV": 0.09, "percent_on_the_guest": 24}, "lowest_empty_orbital": {"eV": 0.93, "percent_on_the_guest": 2}}}}, "HSE06": {"moments_and_shares": "Hirshfeld's and Voronoi's, in our DFT code", "nearest_atoms_of_the_replaced_atom_Å": {"Pb": [2.97, 2.97, 2.97, 2.97, 2.97, 2.97]}, "by_charge": {"+3": {"nearest_atoms_Å": {"S": [2.56, 2.56, 3.82], "Pb": [2.97, 3.33, 3.36]}, "guest_off_its_site_Å": 1.89, "largest_move_of_a_host_atom_Å": 1.68, "the_cell's_moment_μB": 0, "highest_filled_orbital": {"eV": -0.51, "percent_on_the_guest": 1}, "lowest_empty_orbital": {"eV": 0.94, "percent_on_the_guest": 6}}, "-1": {"nearest_atoms_Å": {"Pb": [3.05, 3.05, 3.06, 3.06, 3.06, 3.06]}, "guest_off_its_site_Å": 0.01, "largest_move_of_a_host_atom_Å": 0.09, "the_cell's_moment_μB": 0, "highest_filled_orbital": {"eV": 0.06, "percent_on_the_guest": 20}, "lowest_empty_orbital": {"eV": 1.16, "percent_on_the_guest": 1}}}}, "DD-RSH-CAM": {"moments_and_shares": "Hirshfeld's and Voronoi's, in our DFT code", "nearest_atoms_of_the_replaced_atom_Å": {"Pb": [2.97, 2.97, 2.97, 2.97, 2.97, 2.97]}, "by_charge": {"-1": {"no_atom_moved_in_this_functional": true, "nearest_atoms_Å": {"Pb": [3.05, 3.06, 3.06, 3.06, 3.07, 3.07]}, "guest_off_its_site_Å": 0.01, "largest_move_of_a_host_atom_Å": 0.1, "the_cell's_moment_μB": 0, "highest_filled_orbital": {"eV": -0.01, "percent_on_the_guest": 19}, "lowest_empty_orbital": {"eV": 0.96, "percent_on_the_guest": 1}}}}}, "structure": {"host": {"relaxed_in": "r²SCAN+rVV10", "relaxed_by": "our DFT code", "cell": {"a": 5.942}, "sites": [["Pb", "4a", 0, 0, 0], ["S", "4b", 0.5, 0.5, 0.5]], "starting_structure": "a measured one from the Crystallography Open Database"}, "defect_in_r²SCAN+rVV10": {"supercell_vectors_Å": [[8.913, 0.0, -8.913], [0.0, 8.913, -8.913], [8.913, 8.913, 0.0]], "the_16_nearest_atoms_from_the_guest_by_charge_Å": {"-1": [["Pb", 3.05, 0.0, -0.03], ["Pb", 0.0, 0.0, -3.06], ["Pb", -0.04, 0.0, 3.06], ["Pb", -0.02, 3.06, -0.01], ["Pb", -0.01, -3.07, -0.01], ["Pb", -3.07, 0.0, 0.01], ["S", 2.97, 0.0, 2.98], ["S", -2.98, 0.0, -2.97], ["S", 3.0, 2.99, -0.02], ["S", 0.01, -2.99, -3.0], ["S", -3.01, -2.98, 0.02], ["S", 3.0, -2.99, -0.01], ["S", -0.02, -2.98, 3.01], ["S", -0.02, 2.99, 3.0], ["S", 0.01, 2.99, -3.01], ["S", -3.01, 2.99, 0.02]]}}}, "notes": {"on all the methods": ["Charges from +3 to −1 were calculated, in a supercell of 54 atoms whose images lie 12.6 Å apart. There, at one mean-value k-point, away from Γ, VASP relaxed 76 defect structures with PBEsol, and then, with r²SCAN+rVV10, the best at each charge that the defect held. A relaxation stops, often at its first step in the second functional, once it is predicted to gain under 4 meV more in the first or 8 meV in the second (16 after its first step), and that gain is counted. One that runs out of steps may have up to 50 meV left. The size correction (after Kumagai and Oba) uses a static permittivity of over 200. Of the structures in PBEsol, 52 began from random distortions, at charges of +3, +2, +1, 0 and −1, and 27 of these came to no usable end. Where PBEsol left other forms near the best there, the lowest few were relaxed in r²SCAN+rVV10 too. Last, six in PBEsol began from the best structure of a nearby charge. That stage, with its finds carried to nearby charges, lowered the first supercell's own state by 0.33 eV at +3.", "Only the nearest neighbours are listed, so longer bonds may be left out.", "Every value leaves out spin–orbit coupling, which in r²SCAN+rVV10 narrows the host's gap by 0.48 eV (82%).", "The host was relaxed with its symmetry kept. On a coarser k-mesh that both codes took, VASP's gap with the supercell's PAW files differs from our DFT code's in HSE06 by +0.011 eV (+1.4%), and in DD-RSH-CAM by +0.051 eV (+8.7%). The conduction-band bottom is set by our DFT code's gap, so depths below it from VASP's cells would change by as much against VASP's own.", "DD-RSH-CAM's share of exact exchange comes from the electronic permittivity in r²SCAN, and wasn't made self-consistent. Fitted to the screening in the random-phase approximation on r²SCAN's bands, its inverse range is 1.22 Å⁻¹.", "Spin–orbit coupling closes the host's gap in r²SCAN, or nearly does, and may invert its bands, so that gap's change may understate how far the edges move.", "The search can still miss a lower structure. In 91 settled defects of a random sample, twelve further random starting structures at each charge that they held lowered the least energy at some Fermi level by over 0.1 eV in 11, in r²SCAN's first supercell. The median of those falls was 0.4 eV (17% of the gap), and the largest 1.9 eV. Counting unstable charges too, 27 of 424 states fell by over 0.1 eV. This record's values include no such further random structures.", "At a charge of +3, the stage with random starts replaced the search's earlier state, for a gain of under 0.5 eV. That earlier state didn't go on to any larger supercell or hybrid, where it could be the lower. ", "To scale any error here, 0.1 eV is 12% of this crystal's gap in HSE06. The tests and other runs of ours that the methods' notes cite mostly used earlier builds of the programs."], "on r²SCAN+rVV10": ["Aligned by the mean electrostatic potential, HSE06's valence-band top lies 0.15 eV below r²SCAN+rVV10's, and its conduction-band bottom 0.06 eV above r²SCAN+rVV10's, whose gap is 0.60 eV with the supercell's settings. Unless it is said below, a deep level stays put while those edges move, so its depth changes by that edge's shift.", "With r²SCAN+rVV10, VASP also relaxed the states that are stable or nearly so in a larger supercell, of 128 atoms whose images lie 16.8 Å apart, and corrected them likewise. That changed their energies by +0.08 eV at +3, +0.25 eV at +2, +0.40 eV at +1, +0.13 eV at 0 and −0.12 eV at −1. In that cell they and the perfect crystal were last relaxed with four k-points in place of one, which by itself changed their energies by up to 0.05 eV, except that a state with a trapped or a widely spread carrier kept one, and takes that change from a state without it. The results include those changes, while the structures are the first cell's. Any other charge takes the change of the nearest one that was repeated. Counting from the valence-band top, the first cell alone gave (0/−1) at 0.17 eV. A still larger cell might move the formation energy by up to as much again, either way.", "The level (0/−1) is shallow: no deeper state of its hole was found by a search that began in PBEsol, and a hydrogen-like model with a calculated band mass of 0.16 free-electron masses binds it by under 0.01 eV. No positive state was found to be stable in the gap (though the crossing (+3/−1) lies only 0.03 eV inside the valence band).", "At a charge of −1, it has 6 Pb at 3.06 Å, where S had 6 Pb at 2.97 Å.", "At a charge of +3 it or the atoms near it can rearrange, but the best such structure that was found misses being stable by 0.13 eV where it comes nearest: it has 2 S at 2.58 Å and 1 Pb at 2.97 Å, where S had 6 Pb at 2.97 Å (of which 5 Pb are now 3.34 to 4.68 Å away), and lies 1.9 Å off the site, and one Pb atom has moved 1.7 Å away from the defect's site.", "Spin–orbit coupling is left out, and could move a level in the 6p shell of Bi by half an eV or more, though hardly one in its 6s shell.", "With the Fermi level at the valence-band top, the formation energy is 1.90 eV at a charge of +2 and 1.85 eV at +1. By these runs those charges are never stable, and in a larger cell the defect may not keep them.", "The chemical potentials rest on energies at 0 K in r²SCAN+rVV10, by our DFT code, of the elements, the host and any competing phases, each relaxed within its symmetry and searched for lower magnetic states in small cells. Those phases were picked from lists of known and predicted crystals by earlier calculations and learned potentials' estimates, so one may have been missed. Unmeasured cells that seem to be only the host with a little of the guest weren't counted."], "on HSE06": ["Our DFT code then relaxed the perfect cell and five of the defect's structures in HSE06, on the same lattice but without dispersion forces. The perfect cell's atoms hardly moved. The valence-band top is the perfect cell's highest level, moved by HSE06's step from its k-point to the true top, and the gap of 0.8 eV is HSE06's by our DFT code.", "At each structure's end our DFT code searched for a lower electronic state, with the net spin free. The atoms were held in that search, so it can miss a state that is lower only once they have moved. For the states that count it found none more than 0.03 eV lower.", "With r²SCAN+rVV10, VASP also relaxed the states that are stable or nearly so in a larger supercell, of 128 atoms whose images lie 16.8 Å apart, and corrected them likewise. That changed their energies by +0.08 eV at +3, +0.25 eV at +2, +0.40 eV at +1, +0.13 eV at 0 and −0.12 eV at −1. In that cell they and the perfect crystal were last relaxed with four k-points in place of one, which by itself changed their energies by up to 0.05 eV, except that a state with a trapped or a widely spread carrier kept one, and takes that change from a state without it. HSE06 wasn't run in that cell, and its energies at those charges are given the same changes. Any other charge takes the change of the nearest one that was repeated.", "As the Fermi level rises through the gap, the defect's charge goes from +3 to −1. (+3/−1) lies 0.02 eV above the valence-band top and 0.78 eV below the conduction-band bottom. It takes more than one electron at once (negative U), and there the charge +2 lies 0.32 eV higher, +1 lies 0.20 eV higher and 0 lies 0.00 eV higher.", "Counting from the valence-band top, the study from r²SCAN+rVV10's energies, in the same gap, has (0/−1) shallow, under 0.01 eV from the valence-band top by a hydrogen-like model.", "At a charge of −1, it has 6 Pb at 3.06 Å, where S had 6 Pb at 2.97 Å. At a charge of +3, it has 2 S at 2.56 Å and 1 Pb at 2.97 Å, where S had 6 Pb at 2.97 Å (of which 5 Pb are now 3.33 to 4.72 Å away), and lies 1.9 Å off the site, and one Pb atom has moved 1.7 Å away from the defect's site.", "The defect's own relaxation in HSE06 gained 0.03 eV at +3, 0.03 eV at +2, 0.01 eV at +1, 0.01 eV at 0 and 0.00 eV at −1.", "Spin–orbit coupling is left out, and could move a level in the 6p shell of Bi by half an eV or more, though hardly one in its 6s shell. That near the valence-band top, and at so high a charge, (+3/−1) may not lie in the gap at all, given the error of the correction for the cell's size."], "on DD-RSH-CAM": ["Our DFT code then relaxed the perfect cell and five of the defect's structures in DD-RSH-CAM, on the same lattice but without dispersion forces. The perfect cell's atoms hardly moved. The valence-band top is the perfect cell's highest level, moved by DD-RSH-CAM's step from its k-point to the true top, and the gap of 0.6 eV is DD-RSH-CAM's by our DFT code. DD-RSH-CAM's share of exact exchange falls from 100% at short range to 7% at long range, which is the inverse of the crystal's electronic permittivity, and is half way between at 0.4 Å.", "At each structure's end our DFT code searched for a lower electronic state, with the net spin free. The atoms were held in that search, so it can miss a state that is lower only once they have moved. For the states that count it found none more than 0.03 eV lower.", "With r²SCAN+rVV10, VASP also relaxed the states that are stable or nearly so in a larger supercell, of 128 atoms whose images lie 16.8 Å apart, and corrected them likewise. That changed their energies by +0.08 eV at +3, +0.25 eV at +2, +0.40 eV at +1, +0.13 eV at 0 and −0.12 eV at −1. In that cell they and the perfect crystal were last relaxed with four k-points in place of one, which by itself changed their energies by up to 0.05 eV, except that a state with a trapped or a widely spread carrier kept one, and takes that change from a state without it. DD-RSH-CAM wasn't run in that cell, and its energies at those charges are given the same changes. Any other charge takes the change of the nearest one that was repeated.", "As the Fermi level rises through the gap, the defect's charge goes from 0 to −1. (0/−1) is shallow: no deeper state of its hole was found, and a hydrogen-like model with a calculated band mass of 0.16 free-electron masses binds it by under 0.01 eV. No positive state was found to be stable in the gap (though the crossing (+1/−1) lies only 0.12 eV inside the valence band).", "Counting from the valence-band top, the study from r²SCAN+rVV10's energies, in HSE06's gap of 0.8 eV, has (0/−1) shallow, under 0.01 eV from the valence-band top by a hydrogen-like model.", "At a charge of −1, it has 6 Pb at 3.06 Å, where S had 6 Pb at 2.97 Å.", "At a charge of +3 it can rearrange, but the best such structure that was found misses being stable by 0.38 eV where it comes nearest: it has 2 S at 2.56 Å and 1 Pb at 2.96 Å, where S had 6 Pb at 2.97 Å (of which 5 Pb are now 3.33 to 4.69 Å away), and lies 1.9 Å off the site, and one Pb atom has moved 1.7 Å away from the defect's site.", "The defect's own relaxation in DD-RSH-CAM gained 0.02 eV at +3, 0.02 eV at +2, 0.01 eV at +1, 0.00 eV at 0 and 0.00 eV at −1.", "Spin–orbit coupling is left out, and could move a level in the 6p shell of Bi by half an eV or more, though hardly one in its 6s shell.", "A shallow level's depth isn't the hybrid's own, since the model takes the mass and permittivity that the study in r²SCAN used."]}, "run_times": ["HSE06 single point, with a search for lower states, in our DFT code (54 atoms): 236 s on 8 vCPUs (AMD EPYC).", "HSE06 relaxation, with a search for lower states, in our DFT code, 6 runs (54 atoms): 85 to 1,733 s each on 8 vCPUs (AMD EPYC, Intel Xeon).", "HSE06 band edges of the host in our DFT code (2 atoms): 5 s on 16 vCPUs (AMD EPYC).", "DD-RSH-CAM single point, with a search for lower states, in our DFT code (54 atoms): 211 s on 8 vCPUs (AMD EPYC).", "DD-RSH-CAM relaxation, with a search for lower states, in our DFT code, 6 runs (54 atoms): 161 to 3,322 s each on 8 vCPUs (AMD EPYC, Intel Xeon).", "DD-RSH-CAM band edges of the host in our DFT code (2 atoms): 6 s on 16 vCPUs (AMD EPYC).", "HSE06 single point of a reference in our DFT code, 2 runs (2 to 32 atoms): 16 to 44 s each on 8 vCPUs (AMD EPYC).", "r²SCAN+rVV10 single point, with a search for lower states, in our DFT code, 2 runs (54 atoms): 29 to 31 s each on 8 vCPUs (AMD EPYC).", "r²SCAN+rVV10 single point of a reference in our DFT code, 2 runs (2 to 32 atoms): 5 to 6 s each on 8 vCPUs (AMD EPYC, Intel Xeon)."]}